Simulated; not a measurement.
{"material": "amorphous Ge₃₄In₁₀Te₅₆", "family": "selector and phase-change alloys", "design": {"base": "Te", "second": "In", "second_percent": 10, "third": "Ge", "third_percent": 34, "fourth": null, "fourth_percent": 0}, "nominal_atomic_percent": {"Ge": 34.0, "In": 10.0, "Te": 56.0}, "method": "One cell of this glass, which learned potentials quenched from the melt and DFT then relaxed. One cell's values scatter about the glass's. The melts were cooled under a load, which was chosen to bring six trial glasses near their measured densities. So fast a quench leaves more disorder than a real glass has, and the composition may really crystallise or unmix. VASP then calculated the cells in r²SCAN+rVV10 at one k-point, without spin. A cell counts as relaxed if no force is over 0.15 eV/Å. A learned potential proposes how the ions follow a strain or a field, and directions in which it slides are pinned. That can leave one cell's modulus a fifth too high. The moduli are Voigt's averages, an upper bound. Neighbours are counted within 0.4 Å of the sum of their covalent radii but not across four-membered rings, and their means are over the atoms. The mean bond length averages each kind of bond's median. The formation energy is from the elements' crystals and molecules, whose runs had their own cutoff and k-meshes, with no correction. The electrons' responses are plain r²SCAN's. The spectrum is of independent electrons on a finer mesh, with the empty bands raised by HSE06's shift. Tauc's line is fitted where α is 100,000 to 400,000 per cm. The index is at 1550 nm, from that spectrum alone. The index leaves out the defects' absorption, below the Tauc gap or under 0.25 eV in r²SCAN. A nearly gapless cell's index can be a fifth from the others'.", "check_against_measurements": {"summary": "Against measurements on chalcogenide films and glasses, this method's mean error, and its root-mean-square error in a change, were: density 3% low and 4% (32 cases, and 1 with no value); Young's modulus 14% low and 20% (32 cases); index 7% high and 11% (18 cases); dielectric constant κ 4% high and 24% (8 cases, and 2 with no value); Tauc gap 22% low and 29% (27 cases). Over amorphous materials of all sorts, they were 1% high and 2% for 50 bond lengths, and 1% high and 13% for 53 coordination numbers. Between like materials the Tauc gap did no better than predicting no change. There were too few cases to judge dielectric constant κ. No formation energy or thermal conductivity was compared.", "properties": {"density": {"bar": "met", "least_change_taken_as_resolved": "10%"}, "Young's modulus": {"bar": "missed, with an error in a change of 20%, against a bar of 13% and 44% for predicting no change", "least_change_taken_as_resolved": "22%"}, "refractive index": {"bar": "missed, with an error in a change of 11%, against a bar of 3.5% and 22% for predicting no change", "least_change_taken_as_resolved": "13%"}, "mean bond length": {"bar": "missed, with an error in a change of 2.7% among films, against a bar of 2% and 22% for predicting no change", "least_change_taken_as_resolved": "4%"}, "mean coordination number": {"bar": "missed, with an error in a change of 13% (15% among films), against a bar of 10% and 69% for predicting no change", "least_change_taken_as_resolved": "17%"}}, "failed": {"Tauc gap, between like materials": "an error in a change of 29%, against a bar of 9% and 24% for predicting no change"}}, "atoms_in_the_cell": {"Ge": 34, "In": 10, "Te": 56}, "density_g_per_cm3": 5.468, "youngs_modulus_gpa": 25.538, "mean_coordination": 3.0, "mean_bond_length_angstrom": 2.721, "formation_energy_ev_per_atom": -0.041, "static_dielectric_constant": 23.277, "refractive_index": 4.216, "tauc_gap_ev": 0.64, "bulk_modulus_gpa": 19.769, "shear_modulus_gpa": 9.939, "electronic_dielectric_constant": 13.826, "hse06_gap_between_levels_at_gamma_ev": 0.821, "failures": [], "structure_from_the_learned_potential": {"cubic_cell_side_angstrom": 14.724, "positions_angstrom": {"Ge": [[14.651, 12.769, 1.503], [2.021, 11.421, 2.088], [10.347, 8.228, 9.675], [4.563, 0.996, 11.173], [6.277, 3.484, 9.172], [7.064, 11.092, 2.282], [8.672, 6.833, 12.985], [0.628, 2.045, 0.999], [9.836, 2.696, 4.257], [9.277, 0.31, 13.069], [13.002, 3.311, 7.936], [6.716, 12.014, 13.674], [13.149, 14.4, 8.877], [5.716, 1.666, 14.407], [2.084, 0.609, 14.354], [1.459, 4.248, 1.916], [8.844, 8.316, 0.378], [14.001, 10.65, 10.092], [13.511, 5.978, 4.059], [4.889, 9.964, 10.446], [3.89, 4.82, 1.316], [11.38, 0.241, 10.586], [10.709, 11.899, 8.926], [9.673, 5.387, 7.047], [5.211, 12.349, 9.67], [11.568, 1.15, 1.522], [9.036, 2.44, 0.329], [3.068, 12.047, 4.221], [13.038, 0.173, 12.765], [2.697, 5.966, 5.366], [1.4, 7.292, 9.768], [4.029, 13.79, 5.665], [3.757, 6.325, 9.251], [6.828, 11.473, 6.149]], "In": [[0.953, 8.033, 0.206], [9.93, 8.681, 4.566], [10.535, 5.207, 1.522], [12.795, 7.294, 12.314], [7.36, 13.956, 9.65], [1.546, 1.481, 7.693], [4.942, 8.816, 0.062], [13.87, 10.24, 4.061], [0.076, 3.061, 11.074], [3.496, 9.625, 7.116]], "Te": [[10.2, 8.914, 12.159], [10.878, 5.256, 13.422], [1.356, 7.888, 6.541], [11.895, 2.988, 10.29], [9.122, 2.854, 6.76], [8.171, 3.869, 2.529], [2.707, 1.215, 5.174], [4.312, 4.919, 7.097], [4.816, 10.121, 4.643], [13.238, 1.074, 6.617], [9.042, 10.018, 8.298], [4.621, 1.987, 2.133], [2.99, 2.51, 12.677], [10.229, 0.222, 3.734], [0.714, 0.184, 10.116], [13.535, 2.575, 13.9], [8.563, 12.669, 11.864], [3.284, 6.751, 14.027], [6.842, 8.305, 2.116], [9.069, 5.939, 9.54], [12.461, 11.517, 2.075], [0.555, 5.751, 12.03], [14.185, 5.775, 1.148], [7.705, 0.047, 0.638], [8.832, 11.272, 4.322], [10.964, 7.974, 1.944], [11.882, 11.87, 11.28], [3.271, 11.093, 14.595], [13.976, 9.577, 13.441], [7.124, 1.69, 11.16], [3.189, 12.42, 7.978], [0.801, 12.023, 5.51], [4.167, 13.267, 11.9], [7.064, 4.015, 14.05], [6.519, 9.479, 12.471], [5.01, 4.932, 11.074], [6.531, 14.026, 5.357], [9.665, 14.14, 8.053], [3.825, 14.183, 1.212], [11.314, 13.816, 14.465], [4.408, 6.3, 3.471], [4.409, 1.434, 8.633], [5.585, 8.262, 8.581], [13.02, 11.962, 7.673], [12.327, 8.925, 5.936], [12.189, 3.713, 3.303], [8.999, 10.975, 0.346], [1.402, 8.977, 2.846], [14.145, 0.409, 2.673], [12.996, 8.148, 9.456], [2.381, 9.584, 11.002], [12.318, 5.581, 6.827], [0.865, 4.154, 4.572], [8.181, 6.706, 5.394], [0.773, 4.131, 8.318], [0.435, 13.335, 13.591]]}}, "structure_relaxed_by_dft": {"cubic_cell_side_angstrom": 14.841, "positions_angstrom": {"Ge": [[14.784, 12.856, 1.435], [2.014, 11.421, 2.042], [10.761, 7.983, 9.422], [4.585, 1.151, 11.322], [6.664, 3.935, 9.337], [7.187, 11.211, 2.111], [8.755, 6.656, 13.012], [0.825, 1.913, 0.915], [9.839, 2.693, 4.348], [9.166, 0.339, 13.359], [13.079, 3.458, 8.132], [6.759, 12.2, 13.755], [13.109, 14.715, 8.907], [5.528, 1.456, 14.624], [2.493, 0.466, 14.495], [1.444, 4.158, 1.946], [8.855, 8.343, 0.237], [14.312, 11.339, 10.077], [13.75, 6.114, 4.06], [4.967, 9.997, 10.493], [3.845, 4.8, 1.31], [11.362, 0.269, 10.706], [10.778, 12.014, 9.027], [9.638, 5.306, 7.197], [5.226, 12.413, 9.755], [11.739, 1.235, 1.588], [9.207, 2.657, 0.061], [3.116, 12.318, 4.118], [13.084, 0.129, 12.922], [2.822, 5.913, 5.443], [1.539, 7.28, 9.664], [3.961, 13.811, 5.898], [3.979, 6.445, 9.164], [6.878, 11.462, 6.159]], "In": [[0.933, 7.977, 0.3], [9.976, 8.764, 4.577], [10.406, 5.329, 1.839], [13.347, 7.792, 12.044], [7.295, 14.205, 9.703], [1.832, 1.56, 7.998], [4.943, 8.832, 14.666], [13.951, 10.349, 4.017], [0.042, 3.014, 11.274], [3.559, 9.771, 6.96]], "Te": [[10.578, 8.46, 12.109], [10.667, 4.864, 13.9], [1.478, 7.89, 6.651], [11.978, 3.051, 10.465], [8.947, 2.826, 6.796], [8.165, 3.716, 2.531], [2.451, 1.024, 5.361], [4.506, 4.844, 7.106], [4.89, 10.311, 4.525], [13.074, 1.298, 6.709], [9.231, 10.061, 8.483], [4.606, 1.952, 2.298], [2.799, 2.588, 12.611], [10.373, 0.245, 3.733], [0.571, 0.176, 10.166], [13.714, 2.523, 14.019], [8.571, 12.872, 11.887], [3.242, 6.685, 14.122], [6.814, 8.398, 1.965], [8.768, 5.727, 9.62], [12.536, 11.679, 2.041], [0.386, 5.753, 12.183], [14.24, 5.73, 1.254], [7.533, 14.589, 0.611], [8.887, 11.366, 4.278], [10.964, 8.075, 1.905], [11.984, 12.034, 11.375], [3.38, 11.159, 14.695], [14.332, 9.796, 13.679], [7.174, 1.851, 11.25], [3.11, 12.409, 8.109], [0.763, 12.164, 5.423], [4.295, 13.45, 12.017], [6.889, 3.821, 14.227], [6.647, 9.454, 12.438], [5.255, 5.304, 11.131], [6.49, 14.126, 5.686], [9.691, 14.277, 8.192], [3.889, 14.101, 2.115], [11.295, 14.021, 14.68], [4.399, 6.299, 3.448], [4.525, 1.402, 8.767], [5.686, 8.491, 8.446], [13.089, 12.32, 7.707], [12.401, 9.015, 5.874], [12.184, 3.888, 3.512], [9.118, 10.984, 0.15], [1.414, 8.992, 2.924], [14.336, 0.364, 2.625], [13.513, 8.806, 9.377], [2.464, 9.51, 10.991], [12.271, 5.691, 7.07], [0.903, 4.187, 4.604], [8.332, 6.666, 5.382], [0.781, 4.15, 8.487], [0.422, 13.491, 13.704]]}}, "run_times": ["melt and quench on a learned NEP in LAMMPS, and an anneal on PET-MAD-S 1.6, 6 runs (100 atoms): 1,053 to 1,311 s each on 4 vCPUs (AMD EPYC).", "r²SCAN+rVV10 relaxation in VASP, 6 runs (100 atoms): 593 to 1,605 s each on 16 vCPUs (AMD EPYC, Intel Xeon).", "r²SCAN response to a field in VASP, 2 runs (100 atoms): 3,508 to 4,196 s each on 16 vCPUs (AMD EPYC).", "r²SCAN+rVV10 force constants in VASP, 2 runs (100 atoms): 466 to 740 s each on 16 vCPUs (AMD EPYC).", "r²SCAN+rVV10 elastic constants in VASP, 6 runs (100 atoms): 752 to 1,523 s each on 16 vCPUs (AMD EPYC, Intel Xeon).", "HSE06 levels in VASP, 4 runs (100 atoms): 186 to 226 s each on 16 vCPUs (AMD EPYC).", "r²SCAN optical spectrum in VASP, 4 runs (100 atoms): 433 to 727 s each on 16 vCPUs (AMD EPYC).", "r²SCAN response to a field in VASP, with no result, 2 runs: 84 to 109 s each on 16 vCPUs (AMD EPYC, Intel Xeon)."]}